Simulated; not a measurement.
{"formula": "InGa2UBr8", "space_group": "P2/m", "property": "magnetic ground state among collinear orders", "method": {"name": "r²SCAN+rVV10", "program": "dft", "known_error": "On compounds of Ce, Yb and the actinides in our tests, it told rightly whether a magnet has a net moment or is an antiferromagnet in 29 of 41, and gave moments to 30 of 43 that have no magnetic order. Its competing phases and elements may have used any of our builds. Put on one zero, their energies agreed within 0.13 meV per atom in nine of ten, but about one magnetic run in fifty ended in another state."}, "notes": ["The moments are spins alone, and a site's is that within a sphere whose radius is about 0.4 of its atom's shortest bond.", "The values with spin–orbit coupling rest on a further run, with no atom moved and the spins started along c. All the others leave it out. A small change in an actinide's spin doesn't show that the coupling matters little.", "A partly filled 5f shell has several states in r²SCAN, and a calculation can end in one that is up to 0.1 eV per atom above the lowest, with another gap and another ranking of the magnetic orders. In our tests, r²SCAN's volumes for metals with moments on uranium ran from 4% too small to 7% too large.", "The moments on uranium are the spins alone, without the orbital moment, which opposes the spin and is usually as large or larger. The real moments on uranium, and their order, may be quite different, and in many such metals they vanish.", "r²SCAN puts the filled 5f levels of uranium too high and the empty ones too low, so the real gap may be much wider than r²SCAN's, as it was by 1.5 to 2 eV in our tests of three dioxides."], "caution": "Some of these results are doubtful; see the notes after them.", "values": {"magnetic_order": "ferromagnetic", "kind_of_order_is_decided_in_this_method": false, "net_moment_μB_per_formula_unit": 3.0, "magnetisation_T": 0.088, "site_moments_μB": {"U": 2.73}, "with_spin_orbit": {"sizes_of_spin_moments_μB": {"U": 2.59}, "net_spin_moment_μB_per_formula_unit": 2.9}, "without_it_on_the_same_k_points": {"sizes_of_spin_moments_μB": {"U": 2.73}, "net_spin_moment_μB_per_formula_unit": 3.0}, "list_of_orders": [{"order": "parallel spins", "energy_meV_per_magnetic_atom": 0}, {"order": "spins opposed in all of the U–U pairs at 6.67 Å, all at 7.11 Å and none at 8.41 Å", "energy_meV_per_magnetic_atom": 0.1}, {"order": "spins opposed in all of the U–U pairs at 6.67 Å, none at 7.11 Å and half at 8.41 Å", "energy_meV_per_magnetic_atom": 0.2}, {"order": "spins opposed in none of the U–U pairs at 6.67 Å, all at 7.11 Å and all at 8.41 Å", "energy_meV_per_magnetic_atom": 0.3}]}, "structure": {"cell": {"a": 6.668, "b": 8.41, "c": 7.114, "beta": 91.85}, "sites": [["In", "1a", 0, 0, 0], ["Ga", "2l", 0.5, 0.2403, 0.5], ["U", "1b", 0, 0.5, 0], ["Br", "2m", 0.2101, 0, 0.3108], ["Br", "2n", 0.2472, 0.5, 0.3406], ["Br", "4o", 0.2436, 0.2393, 0.8589]], "relaxed_in": "r²SCAN+rVV10", "starting_structure": "a calculated one from the Alexandria database"}, "ground_state": {"method": "r²SCAN+rVV10", "program": "dft", "energy_above_hull_meV_per_atom": 126}, "notes_on_the_results": {"notes": ["By their coarse meshes of k-points, the list's energies can be several meV off.", "The lowest orders that were compared lie within 1 meV per magnetic atom of each other, so in this method the crystal would order only below about 10 K, if at all, unless other pairs of spins couple more strongly.", "The crystal's relaxation moved far from the starting structure.", "The crystal's strongest bonds, judged by their lengths, formed layers before its relaxation, and now form a three-dimensional network.", "The magnetic order is undecided, since the lowest states are too close to rank with confidence. One of them has opposed spins and no net moment, and the values are for another.", "This is the lowest state found from 14 collinear starts. The list's distances and energies, per U, are from rougher runs with fewer k-points, on the structure relaxed from parallel spins. With the full k-points, and relaxed only where that promised a gain, the best other state lies within 0.1 meV per U of it. The list leaves out further states, from +0.6 up."]}}